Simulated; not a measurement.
{"formula": "HfZr6Nb", "space_group": "Amm2", "property": "relaxed structure and formation energy", "method": {"name": "r²SCAN", "program": "dft", "known_error": "On alloys and other crystals with few anions or none in our tests, it missed measured formation enthalpies by 0.05 eV per atom and volumes by 1.5% on average. Its competing phases and elements may have used any of our builds. Put on one zero, their energies agreed within 0.13 meV per atom in nine of ten, but about one magnetic run in fifty ended in another state."}, "notes": ["A learned potential took the relaxation's first steps, and DFT finished it. No distortion of lower symmetry was looked for, except any that an order of spins or orbitals brings, so the crystal may be unstable against one.", "The values with spin–orbit coupling rest on a further run, with no atom moved. All the others leave it out.", "The hull is built from a list of measured and predicted phases of these elements, in the same method. Most of those were relaxed by a learned potential and then loosely by DFT, which in a few left the potential's cell as it was.", "In our tests the cohesive energies of 22 transition metals missed by 0.4 eV per atom on average, and a compound carries its elements' errors in proportion.", "The states at the Fermi level are averaged over about 0.1 eV.", "A label such as Zr1 counts that element's sites, in the structure's order.", "The formation energy is relative to hcp Hf, ω-Zr (lower in r²SCAN than its usual form) and bcc Nb.", "Our list of phases has no other structure of this formula, so none was compared."], "structure": {"cell": {"a": 4.741, "b": 7.973, "c": 9.519}, "sites": [["Hf", "2a", 0, 0, 0], ["Zr", "2b", 0.5, 0, 0.2112], ["Zr", "2b", 0.5, 0, 0.7714], ["Zr", "4d", 0, 0.221, 0.271], ["Zr", "4e", 0.5, 0.2147, 0.4995], ["Nb", "2a", 0, 0, 0.5578]], "relaxed_in": "r²SCAN", "before_relaxation": {"source": "a calculated one from the Alexandria database", "space_group": "Amm2", "cell": {"a": 4.73, "b": 8.007, "c": 9.503}, "sites": [["Hf", "2a", 0, 0, 0], ["Zr", "2b", 0.5, 0, 0.212], ["Zr", "2b", 0.5, 0, 0.7703], ["Zr", "4d", 0, 0.2225, 0.2697], ["Zr", "4e", 0.5, 0.2156, 0.4988], ["Nb", "2a", 0, 0, 0.5547]]}}, "values": {"formation_energy_eV_per_atom": 0.077, "energy_above_hull_meV_per_atom": 89, "cohesive_energy_eV_per_atom": 5.79, "band_gap_eV": 0.0, "states_at_fermi_level_per_eV_per_atom": 0.86, "unenhanced_sommerfeld_coefficient_mJ_per_K2_per_mol_of_atoms": 2.03, "density_g_per_cm3": 7.56, "volume_Å3_per_atom": 22.49, "magnetic_order": "none", "formation_energy_with_spin_orbit_eV_per_atom": 0.076, "band_gap_with_spin_orbit_eV": 0.0, "states_at_fermi_level_with_spin_orbit_per_eV_per_atom": 0.86, "dimensions_of_bonding": 3, "is_polar": true, "nearest_neighbours_Å": {"Zr–Nb": 2.98, "Zr–Zr": 3.01, "Hf–Zr": 3.11}, "neighbours": {"Hf": "12 Zr at 3.11 to 3.29 Å [cuboctahedron]", "Zr1": "8 Zr (4 at 3.01, 2 at 3.04 and 2 at 3.23 Å) and 2 Hf at 3.11 Å", "Zr2": "8 Zr (2 at 3.10, 2 at 3.14 and 4 at 3.25 Å), 2 Nb at 3.12 Å and 2 Hf at 3.22 Å [cuboctahedron]", "Zr3": "9 Zr at 3.01 to 3.54 Å, 2 Nb at 3.01 and 3.25 Å and 2 Hf at 3.11 and 3.12 Å", "Zr4": "2 Nb at 2.98 Å, 9 Zr at 3.04 to 3.54 Å and 2 Hf at 3.29 Å", "Nb": "10 Zr at 2.98 to 3.25 Å"}, "lowest_mixture_of_other_formulas": [{"formula": "Zr", "share_of_atoms": 0.5}, {"formula": "HfZr2", "space_group": "P6/mmm", "share_of_atoms": 0.375, "formation_energy_eV_per_atom": -0.03, "structure_is_from": "OQMD"}, {"formula": "Nb", "share_of_atoms": 0.125}], "energy_above_that_mixture_meV_per_atom": 89}, "notes_on_the_results": {"notes": ["No lower state came from starting with parallel or opposed spins."]}, "run_times": {"relaxation_and_ground_state": ["The learned potential PET-MAD, first guess at the structure, which DFT may not use (8 atoms): 11 s on 4 vCPUs (AMD EPYC).", "r²SCAN single point, 16 runs (8 atoms): from 11 s (192 k-points, light settings) to 37 s (512 k-points) on 4 vCPUs, summing to 7.2 min.", "r²SCAN single point, 4 runs (16 atoms, 96 k-points, spin-polarised, light settings): 18 to 25 s each on 16 vCPUs (AMD EPYC), summing to 87 s.", "r²SCAN relaxation (8 atoms, 200 k-points, 7 steps): 16 s on 16 vCPUs (AMD EPYC).", "r²SCAN single point with band energies (8 atoms, 250 k-points, bands at 222 k-points): 16 s on 16 vCPUs (AMD EPYC).", "r²SCAN single point with density of states (8 atoms, 90 k-points, 720-point k-mesh for the density of states): 25 s on 4 vCPUs (Intel Xeon).", "r²SCAN+SOC single point with density of states (8 atoms, 90 k-points, 720-point k-mesh for the density of states): 36 s on 16 vCPUs (AMD EPYC).", "Together these used 73 vCPU-minutes."]}}